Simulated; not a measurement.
{"formula": "Ca3La3Si4", "space_group": "Amm2", "property": "plasma frequency and Fermi velocity", "method": {"name": "r²SCAN", "program": "The DFT code and BoltzTraP2 26.3.1", "known_error": "In our tests on 28 metals, its plasma frequencies missed the measured ones by 13% in the median and were mostly too high, most of all in the magnets Fe and FeSn, at 1.7 and 2.6 times the measured."}, "notes": ["BoltzTraP2 interpolated the bands from 869 irreducible k-points. The sums over the Fermi surface are at 300 K, without spin–orbit coupling. The plasma frequency is Drude's, unscreened. All electrons are taken to have one mean free path λ, which isn't calculated. Correlations that make electrons heavier are left out."], "values": {"plasma_frequency_eV": 1.62, "rms_fermi_velocity_1e5_m_per_s": 2.5, "resistivity_times_mean_free_path_1e-16_ohm_m2": 49.7, "lowest_plasma_frequency_eV": 1.09, "highest_plasma_frequency_eV": 1.96, "resistivity_times_mean_free_path_along_best_axis_1e-16_ohm_m2": 36.7, "resistivity_times_mean_free_path_along_worst_axis_1e-16_ohm_m2": 101}, "structure": {"cell": {"a": 4.535, "b": 10.972, "c": 11.002}, "sites": [["Ca", "2a", 0, 0, 0], ["Ca", "4e", 0.5, 0.2472, 0.0731], ["La", "2a", 0, 0, 0.6498], ["La", "4d", 0, 0.1771, 0.3234], ["Si", "2b", 0.5, 0, 0.2144], ["Si", "2b", 0.5, 0, 0.4342], ["Si", "4e", 0.5, 0.1107, 0.8228]], "relaxed_in": "r²SCAN", "starting_structure": "a calculated one from the Alexandria database"}, "ground_state": {"method": "r²SCAN", "program": "dft", "energy_above_hull_meV_per_atom": 27, "magnetic_order": "none"}, "notes_on_the_results": {"notes": ["The plasma frequency is 1.96 eV along c, 1.69 along b and 1.09 along a, with a root mean square of 1.62. On their own k-mesh, these sums have 0.44 states per eV and atom at the Fermi level.", "The resistivity times λ is 36.7 × 10⁻¹⁶ Ω m² along c, 43.1 along b and 101 along a, with a harmonic mean of 49.7."]}, "run_times": {"this_property": ["r²SCAN single point with band energies, 6 runs (10 atoms, 168 k-points): from 14 s (bands at 52 k-points) to 57 s (bands at 869 k-points) on 16 vCPUs (AMD EPYC), summing to 3.2 min.", "BoltzTraP2, band interpolation and Boltzmann transport, 4 runs (10 atoms, 6 bands): from 2 s (52 irreducible k-points) to 5 s (869 irreducible k-points) on 4 vCPUs (AMD EPYC), summing to 13 s.", "r²SCAN single point with band energies (10 atoms, 168 k-points, bands at 320 k-points): 41 s on 16 vCPUs (AMD EPYC).", "Together these used 64 vCPU-minutes."]}}